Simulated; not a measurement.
{"formula": "Mg2ZnTeO6", "space_group": "R3", "property": "relaxed structure and formation energy", "method": {"name": "r²SCAN", "program": "dft", "known_error": "On oxides and halides in our tests, it missed measured formation enthalpies by 0.07 eV per atom and volumes by 1% on average. Its competing phases and elements may have used any of our builds. Put on one zero, their energies agreed within 0.13 meV per atom in nine of ten, but about one magnetic run in fifty ended in another state."}, "notes": ["A learned potential took the relaxation's first steps, and DFT finished it. No distortion of lower symmetry was looked for, except any that an order of spins or orbitals brings, so the crystal may be unstable against one.", "The values with spin–orbit coupling rest on a further run, with no atom moved. All the others leave it out.", "The hull is built from a list of measured and predicted phases of these elements, in the same method. Most of those were relaxed by a learned potential and then loosely by DFT, which in a few left the potential's cell as it was.", "A label such as Mg1 counts that element's sites, in the structure's order.", "The formation energy is relative to hcp Mg, hcp Zn, trigonal Te and O₂ molecules.", "Our list of phases has no other structure of this formula, so none was compared.", "The gap in r²SCAN is typically 20 to 30% too narrow, by our tests."], "structure": {"cell": {"a": 5.161, "c": 13.894}, "sites": [["Mg", "3a", 0, 0, 0], ["Mg", "3a", 0, 0, 0.49], ["Zn", "3a", 0, 0, 0.2162], ["Te", "3a", 0, 0, 0.6953], ["O", "9b", 0.001, 0.7099, 0.6043], ["O", "9b", 0.0299, 0.3351, 0.7639]], "relaxed_in": "r²SCAN", "before_relaxation": {"source": "a calculated one from the Alexandria database", "space_group": "R3", "cell": {"a": 5.233, "c": 14.099}, "sites": [["Mg", "3a", 0, 0, 0], ["Mg", "3a", 0, 0, 0.4892], ["Zn", "3a", 0, 0, 0.2186], ["Te", "3a", 0, 0, 0.6946], ["O", "9b", 0.004, 0.7121, 0.603], ["O", "9b", 0.0288, 0.3355, 0.7624]]}}, "values": {"formation_energy_eV_per_atom": -2.029, "energy_above_hull_meV_per_atom": 25, "cohesive_energy_eV_per_atom": 4.45, "band_gap_eV": 2.99, "gap_is_direct": false, "least_direct_gap_eV": 3.13, "density_g_per_cm3": 5.25, "volume_Å3_per_atom": 10.68, "magnetic_order": "none", "formation_energy_with_spin_orbit_eV_per_atom": -2.022, "band_gap_with_spin_orbit_eV": 2.99, "least_direct_gap_with_spin_orbit_eV": 3.13, "dimensions_of_bonding": 3, "is_polar": true, "nearest_neighbours_Å": {"Te–O": 1.91, "Zn–O": 1.99, "Mg–O": 2.03}, "neighbours": {"Mg1": "6 O (3 at 2.03 and 3 at 2.13 Å) [MgO₆ octahedron, angles 80 to 103°]", "Mg2": "6 O (3 at 2.04 and 3 at 2.18 Å) [MgO₆ octahedron, angles 73 to 105°]", "Zn": "6 O (3 at 1.99 and 3 at 2.33 Å) [ZnO₆ octahedron, uneven bonds, angles 75 to 106°]", "Te": "6 O (3 at 1.91 and 3 at 1.96 Å) [TeO₆ octahedron, angles 83 to 97°]", "O1": "1 Te at 1.96 Å, 1 Zn at 1.99 Å and 2 Mg at 2.03 and 2.18 Å", "O2": "1 Te at 1.91 Å, 2 Mg at 2.04 and 2.13 Å and 1 Zn at 2.33 Å"}, "shortest_distances_of_other_pairs_Å": {"Mg–Zn": 3.0, "Mg–Mg": 3.69}, "lowest_mixture_of_other_formulas": [{"formula": "Mg3TeO6", "space_group": "R-3", "share_of_atoms": 0.5, "formation_energy_eV_per_atom": -2.336, "structure_is_from": "the Materials Project"}, {"formula": "MgZn2TeO6", "space_group": "C2/c", "share_of_atoms": 0.5, "formation_energy_eV_per_atom": -1.771, "structure_is_by_analogy": true}], "energy_above_that_mixture_meV_per_atom": 25}, "notes_on_the_results": {"notes": ["Through its 6 O, Mg1 shares a face with 1 Zn, edges with 3 Te, and corners with 6 Mg (Mg–O–Mg 124 to 133°) and 3 Zn. Through its 6 O, Mg2 shares a face with 1 Te, edges with 3 Zn, and corners with 6 Mg (Mg–O–Mg 124 to 133°) and 3 Te. Through its 6 O, Zn shares a face with 1 Mg, edges with 3 Mg, and corners with 3 Mg and 6 Te. Through its 6 O, Te shares a face with 1 Mg, edges with 3 Mg, and corners with 3 Mg and 6 Zn.", "No moments survive from a start with parallel spins.", "The band gap is indirect, from a point near k = (0, 0, 0.59) to Γ. At their nearest, the two edges' k-points lie 0.27 Å⁻¹ apart. The least direct gap lies at a point near k = (0, 0, 0.14). Here k is in the reciprocal axes of the conventional cell."]}, "run_times": {"relaxation_and_ground_state": ["The learned potential PET-MAD, first guess at the structure, which DFT may not use (10 atoms): 9 s on 4 vCPUs (AMD EPYC).", "r²SCAN single point, 3 runs (10 atoms): from 7 s (4×4×4 k-mesh) to 11 s (7×7×7 k-mesh) on 4 vCPUs (AMD EPYC), summing to 27 s.", "r²SCAN relaxation (10 atoms, 98 k-points, 6 steps): 9 s on 4 vCPUs (AMD EPYC).", "r²SCAN single point with band energies, 3 runs (10 atoms, 98 k-points): from 5 s (bands at 10 k-points) to 11 s (bands at 91 k-points) on 4 vCPUs (AMD EPYC), summing to 22 s.", "r²SCAN+SOC single point with band energies (10 atoms, 4×4×4 k-mesh, bands at 11 k-points): 12 s on 4 vCPUs (AMD EPYC).", "Together these used 5.3 vCPU-minutes."]}}